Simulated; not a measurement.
{"formula": "CaCdMnF6", "space_group": "P4_2nm", "property": "orbital make-up of the electronic states", "method": {"name": "r²SCAN+U (U = 1.7 eV on Mn), with Löwdin's projections of the states", "program": "our DFT code", "known_error": "In our tests on eleven compounds of Cr to Ni, VASP's U, which acts on other orbitals than our DFT code's, gave the d states 1 to 9 points more of the valence edge, in one made the lowest empty state another band's, and moved the d states' centre up by up to 0.4 eV and the anion's p down by up to 0.6 in the five where those were compared, while another choice of orbitals often changes a share by 10 to 60% of itself."}, "notes": ["Our DFT code projects the states on free atoms' orbitals, made orthogonal by Löwdin's method, and our own script averages over energy, so counts and shares are approximate.", "A shell's centre is the mean energy of the middle 80% of its filled states, over all its element's atoms, and its marks are the means around their 10% and 90% points. Its count includes its share of the bonds, so a formally empty shell has one too.", "What a shell has below the lowest energy that is counted, as in the 2s bands of N, O and F, is left out, so its count can be short.", "In our tests against measurement (in arXiv:1505.05245 and arXiv:2007.11150), r²SCAN put the d states of Zn and Cd 1.6 to 3.2 eV too high.", "Energies are from the valence-band top, and states are counted down to −12 eV, or −17 for Cd 4d. A shell may have gaps between its marks, so its centre is a mean and needn't be a level. Weight in a distant band can pull a mark far out, and the centre too.", "The U lowers the filled states of the shell that it acts on and raises the empty ones, so these figures depend on its size.", "The shares of the highest filled and the lowest empty state are means over any states that are degenerate with them. Those within 0.3 eV can differ, since a flatter band nearby can outweigh that state.", "The empty d shell of Ca is projected on for the shares, and not for the counts.", "The d shell of Ca is wide enough to take in part of the neighbours' states, so its weight in the filled states can be too high.", "The remaining notes are on the crystal's structure and ground state.", "In our tests on five chlorides and bromides, the gap in r²SCAN with a U was up to 1.5 eV too narrow. We have tested no fluoride, whose gap may be several eV too narrow.", "r²SCAN+U can choose the wrong magnetic order, or give one to a crystal that really has none."], "caution": "Some of these results are doubtful; see the notes after them.", "values": {"filled_shells": {"Cd 4d": {"electrons_per_atom": 10.0, "centre_eV": -6.95, "lower_mark_eV": -7.5, "upper_mark_eV": -4.3}, "Mn 3d": {"electrons_per_atom": 5.1, "centre_eV": -1.65, "lower_mark_eV": -4.8, "upper_mark_eV": -0.1}, "F 2p": {"electrons_per_atom": 5.8, "centre_eV": -4.03, "lower_mark_eV": -5.6, "upper_mark_eV": -2.9}}, "shares_within_0.3_eV_of_the_valence_band_top_percent": {"Mn 3d": 70, "F 2p": 27, "Ca 3d": 1, "the rest": 3}, "shares_within_0.3_eV_of_the_conduction_band_bottom_percent": {"F 2p": 5, "the rest": 95}, "shares_of_the_highest_filled_state_percent": {"Mn 3d": 68, "F 2p": 29, "Cd 4d": 1, "the rest": 2}, "shares_of_the_lowest_empty_state_percent": {"F 2p": 4, "the rest": 96}, "other_spins_edge_below_the_valence_band_top_eV": 2.54, "other_spins_edge_above_the_conduction_band_bottom_eV": 0.27, "top_and_bottom_have_opposite_spins": false}, "structure": {"cell": {"a": 5.056, "c": 10.37}, "sites": [["Ca", "2a", 0, 0, 0], ["Cd", "2a", 0, 0, 0.3321], ["Mn", "2a", 0, 0, 0.6662], ["F", "4c", 0.188, 0.188, 0.506], ["F", "4c", 0.1906, 0.1906, 0.8254], ["F", "4c", 0.204, 0.204, 0.167]], "relaxed_in": "r²SCAN+U (U = 1.7 eV on Mn)", "starting_structure": "a calculated one from the Alexandria database"}, "ground_state": {"method": "r²SCAN+U", "program": "our DFT code", "energy_above_hull_meV_per_atom": 47, "magnetic_order": "ferromagnetic", "kind_of_order_is_decided_in_this_method": false}, "notes_on_the_results": {"notes": ["The rest of the states lies in shells that aren't named, such as most elements' outer s, or in no orbital, as between the atoms. At the conduction-band bottom it is so large that the named shells are a poor description. Most metals' empty p shells aren't projected on, so their neighbours' counts and shares take in part of that weight.", "The remaining notes are on the crystal's structure and ground state.", "The magnetic order is undecided, since the lowest states are too close to rank with confidence.", "The gap depends on the order: in r²SCAN+U and on the same k-points, another state, with opposed spins and no net moment, has a gap that is 0.20 eV wider."]}, "run_times": {"this_property": ["Our DFT code, r²SCAN+U single point with density of states, 2 runs (18 atoms, 75 k-points, 726-point k-mesh for the density of states, spin-polarised): 1.8 to 1.9 min each on 16 vCPUs (Intel Xeon).", "Of these, the runs added for the analysis of the shells (methods run: r²SCAN+U) used 30 vCPU-minutes.", "Of these, the runs added for the analysis of the band edges (methods run: r²SCAN+U) used 29 vCPU-minutes.", "A calculation may also rest on runs that weren't added for it."]}}